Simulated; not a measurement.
{"formula": "CdSbO2I", "space_group": "P2_1/m", "property": "effective masses", "method": {"name": "r²SCAN without spin–orbit coupling or phonons, as the bare bands' conductivity masses, averaged over each edge's carriers at 300 K", "program": "The DFT code and BoltzTraP2 26.3.1", "known_error": "In our tests against HSE06 with spin–orbit coupling, r²SCAN's mean masses were 8% off for the electrons of 12 semiconductors and 13% off for the holes of nine, which were mostly too light."}, "notes": ["A carrier's mass is the harmonic mean over directions.", "The distance to the next band is the least at one k-point, among the states within 0.1 eV of the edge.", "Spin–orbit coupling on its heavy atoms can change the masses markedly.", "Coordinates of k are in the reciprocal axes of the conventional cell.", "The remaining notes are on the crystal's structure and ground state.", "The gap of an oxide of Zn, Cd, In or tetravalent Sn in r²SCAN is often half the real one."], "structure": {"cell": {"a": 6.965, "b": 4.032, "c": 7.73, "beta": 104.08}, "sites": [["Cd", "2e", 0.1733, 0.25, 0.4324], ["Sb", "2e", 0.1432, 0.25, 0.9017], ["O", "2e", 0.9706, 0.25, 0.0883], ["O", "2e", 0.9746, 0.25, 0.6506], ["I", "2e", 0.5451, 0.25, 0.2969]], "relaxed_in": "r²SCAN", "starting_structure": "a calculated one, made by putting other elements into a structure from the Materials Project or the Crystallography Open Database and relaxing it with the learned potential PET-OMat"}, "values": {"electron_mass_mₑ": 0.51, "electron_masses_by_direction_mₑ": {"at 19° from [101]": 0.29, "at 13° from [10−1]": 0.78, "along b": 0.9}, "electron_density_of_states_mass_mₑ": 0.57, "effective_density_of_conduction_states_at_300_K_per_cm3": 1.1e+19, "conduction_bottom_at": "zone-boundary point k = (0, 0, 0.5)", "distance_to_the_next_conduction_band_eV": 0.72, "hole_mass_mₑ": 0.85, "hole_masses_by_direction_mₑ": {"at 6° from [10−1]": 0.48, "along b": 0.94, "along [101]": 2.6}, "hole_density_of_states_mass_mₑ": 1.5, "effective_density_of_valence_states_at_300_K_per_cm3": 4.8e+19, "valence_top_at": "near k = (0.42, 0, −0.6)", "distance_to_the_next_valence_band_eV": 0.54}, "ground_state": {"method": "r²SCAN", "program": "dft", "energy_above_hull_meV_per_atom": 15, "magnetic_order": "none"}, "run_times": {"this_property": ["r²SCAN single point with band energies, 2 runs (10 atoms, 48 k-points): 9 s (bands at 1 k-point) and 16 s (bands at 75 k-points) on 4 vCPUs (Intel Xeon).", "r²SCAN single point with band energies, 4 runs (10 atoms, 48 k-points): from 9 s (bands at 261 k-points) to 12 s (bands at 320 k-points) on 16 vCPUs (Intel Xeon), summing to 44 s.", "BoltzTraP2, band interpolation and Boltzmann transport (10 atoms, 2 bands, 554 irreducible k-points): 4 s on 4 vCPUs (AMD EPYC).", "Together these used 14 vCPU-minutes."]}}